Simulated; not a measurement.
{"formula": "Ti2NbAl3", "space_group": "Cmmm", "property": "Bader charges", "method": {"name": "r²SCAN, with Bader's analysis of the density", "program": "our DFT code", "known_error": "In our tests on over 100 crystals, our DFT code's and VASP's mean charges of an element differed by 0.01 e in the median, and by about 0.3 e at most, in perchlorates, where our DFT code's match a calculation with all the electrons."}, "notes": ["Sites are numbered by element in the order of the structure's list, and are given only where an element's atoms differ by 0.05 e or more.", "A Bader charge is not an oxidation state: in a salt it's usually smaller, and in an alloy it also counts how the atoms share the space.", "Our own script averages the atoms' charges, and gives any maximum of the density on a bond between two like atoms of a non-metal or metalloid to those atoms.", "Electrons between the atoms, as in an electride, count as an atom's unless the density has a maximum there."], "structure": {"cell": {"a": 3.979, "b": 11.958, "c": 4.087}, "sites": [["Ti", "4i", 0, 0.3332, 0], ["Nb", "2a", 0, 0, 0], ["Al", "2c", 0.5, 0, 0.5], ["Al", "4j", 0, 0.1683, 0.5]], "relaxed_in": "r²SCAN", "starting_structure": "a calculated one from the Open Quantum Materials Database"}, "values": {"mean_charges_e": {"Ti": 0.89, "Nb": -0.3, "Al": -0.5}, "charges_of_unlike_sites_e": {"Al1": -0.35, "Al2": -0.57}, "mean_basin_volumes_Å3": {"Ti": 12.2, "Nb": 20.1, "Al": 17.6}}, "ground_state": {"method": "r²SCAN", "program": "our DFT code", "energy_above_hull_meV_per_atom": 2, "magnetic_order": "none"}, "run_times": {"this_property": ["Our DFT code, r²SCAN single point with Bader charges (6 atoms, 864 k-points): 29 s on 4 vCPUs (AMD EPYC)."]}}